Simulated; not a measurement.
{"formula": "Ru2VGe", "space_group": "Fm-3m", "property": "relaxed structure and ground state", "method": {"name": "r²SCAN", "program": "dft", "in_general": "The crystal is relaxed with density functional theory in a plane-wave PAW code, using r²SCAN, a meta-GGA functional, with spin. DFT starts from a learned potential's guess (PET-MAD or PET-OMat) where that lies near the starting structure, and from the starting structure too where the guess goes far. A few collinear magnetic orders are tried wherever a moment survives, and the relaxation keeps the starting symmetry unless such an order lowers it. All this is at 0 K, for perfectly ordered crystals, without zero-point energy, spin–orbit coupling, a Hubbard U or long-range dispersion forces.", "caveats": ["In our tests r²SCAN made most magnetic metals' net moments too large, a few by over half. A weak moment can be several times too large, and even a large one may not be real."]}, "notes": ["In our tests r²SCAN made most magnetic metals' net moments too large, a few by over half. A weak moment can be several times too large, and even a large one may not be real."], "caution": "Some of these results are doubtful; see the notes after them.", "values": {"volume_Å3_per_atom": 13.38, "density_g_per_cm3": 10.1, "formation_energy_eV_per_atom": -0.42, "cohesive_energy_eV_per_atom": 5.71, "band_gap_eV": 0.0, "magnetic_order": "ferromagnetic", "net_spin_moment_μB_per_formula_unit": 1.0, "largest_atomic_spin_moment_μB": 1.04}, "structure": {"cell": {"a": 5.983}, "sites": [["Ru", "8c", 0.25, 0.25, 0.25], ["V", "4a", 0, 0, 0], ["Ge", "4b", 0.5, 0.5, 0.5]], "relaxed_in": "r²SCAN", "starting_structure": "a calculated one from the Materials Project", "before_relaxation": {"space_group": "Fm-3m", "cell": {"a": 5.99}, "sites": [["Ru", "8c", 0.25, 0.25, 0.25], ["V", "4a", 0, 0, 0], ["Ge", "4b", 0.5, 0.5, 0.5]]}}, "notes_on_the_results": {"notes": ["Relaxed Ru₂VGe: space group Fm-3m, 4 atoms in the primitive cell, 13.38 Å³ per atom, 10.10 g/cm³", "Neighbours: Ru has 4 V at 2.59 Å, 4 Ge at 2.59 Å and 6 Ru at 2.99 Å. V has 8 Ru at 2.59 Å and 6 Ge at 2.99 Å. Ge has 8 Ru at 2.59 Å and 6 V at 2.99 Å.", "Formation energy: −0.420 eV per atom, from hcp Ru (space group P6_3/mmc), bcc V (space group Im-3m) and Ge (space group Fd-3m).", "Magnetism: undecided, since the lowest states are too close to rank with confidence. One has opposed spins and no net moment, and the results here are for another, which is ferromagnetic, with a net moment of 1.00 μB per formula unit (μ₀M = 0.219 T). The moments within atomic spheres, whose radii are about 0.4 of each atom's shortest bond and so grow with it, are Ru −0.08, V 1.04 μB.", "This is the lowest state found from six collinear starts. On the structure relaxed from parallel spins, rougher runs with fewer k-points give the states these energies in meV per V, by the share of V–V pairs that are opposed: parallel, 0; 2/3 at 4.23 Å and none at 5.98 Å, +5.6; 2/3 at 4.23 Å and 1/3 at 5.98 Å, +16.7; 1/3 at 4.23 Å and 1/3 at 5.98 Å, +17.1. With each relaxed and with the full k-points, the best other state lies 3.9 meV per V higher. The list leaves out further states, from +46 up.", "Band gap (r²SCAN): none, so it is a metal. The density of states at the Fermi level, averaged over about 0.1 eV, is 0.65 per eV per atom. Its spin polarisation is 98%, in favour of the majority spin. It isn't a half-metal: the minority spin has a gap of 0.30 eV, but the Fermi level lies 0.13 eV below it."]}, "run_times": {"this_calculation": ["The learned potential PET-OMat, first guess at the structure, which DFT may not use (4 atoms): 8 s on 4 vCPUs (Intel Xeon).", "r²SCAN single point, 8 runs: from 4 s (4 atoms, 6×6×6 k-mesh, spin-polarised) to 21 s (16 atoms, 216 k-points, spin-polarised, light settings) on 4 vCPUs (AMD EPYC), summing to 80 s.", "r²SCAN single point (8 atoms, 2,048 k-points, spin-polarised): 13 s on 16 vCPUs (AMD EPYC).", "r²SCAN relaxation (4 atoms, 9×9×9 k-mesh, spin-polarised, 5 steps): 6 s on 4 vCPUs (AMD EPYC).", "r²SCAN relaxation, 2 runs (spin-polarised): 7 s (4 atoms, 16×16×16 k-mesh, 3 steps) and 18 s (8 atoms, 2,048 k-points, 4 steps) on 16 vCPUs (AMD EPYC).", "r²SCAN single point with band energies, 3 runs (4 atoms, 16×16×16 k-mesh, spin-polarised): from 8 s (bands at 5 k-points) to 10 s (bands at 145 k-points) on 4 vCPUs (AMD EPYC), summing to 26 s.", "Together these used 18 vCPU-minutes."]}}